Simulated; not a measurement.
{"formula": "Zr12InAl3", "space_group": "P4/mmm", "property": "phonon-limited electrical resistivity", "method": {"name": "Harmonic phonons and their coupling to the electrons by linear response in r²SCAN, without spin–orbit coupling, and then the Boltzmann equation, whose result our own script scales to the converged plasma energy", "program": "dft", "known_error": "In our tests it gave 0.35 to 1.6 times the measured resistivities of 37 compounds, and typically 0.85 times."}, "notes": ["In and Al are ordered here on sites with like surroundings, over which a real sample may mix them at random. The resistivity is the ordered model's. Scattering by disorder is left out, and can far outweigh the phonons', so the disordered alloy's may be many times higher.", "The mesh of phonons stands for a supercell 13 Å wide. The electrons' smearing of 0.4 eV, with which the phonons were calculated, can hide a weak charge-density wave. For the sums over the Fermi surface, the phonons and their coupling were interpolated onto a much denser mesh.", "The resistivity that is given without an axis is the inverse of the conductivity's mean over directions, the mean free path is a mean too, and the plasma energy a root mean square.", "In our tests on 20 superconductors, λ in r²SCAN was typically 1.5 times the value inferred from experiment."], "caution": "Some of these results are doubtful; see the notes after them.", "values": {"resistivity_300K_microohm_cm": 45, "resistivity_by_axis_300K_microohm_cm": {"a": 43, "c": 48}, "resistivity_rise_300K_percent_per_K": 0.36, "resistivity_77K_microohm_cm": 7.2, "resistivity_of_8nm_wire_along_best_of_three_axes_300K_microohm_cm": 62, "current_weighted_mean_free_path_300K_nm": 3.9, "drude_lifetime_300K_fs": 9.3, "electronic_thermal_conductivity_by_wiedemann_franz_300K_W_per_m_K": 16, "plasma_energy_eV": 3.4, "plasma_energy_by_axis_eV": {"a": 3.5, "c": 3.3}, "root_mean_square_fermi_speed_1e6_m_per_s": 0.38, "states_of_both_spins_at_fermi_level_per_eV_per_atom": 0.68, "electron_phonon_coupling_lambda": 0.45, "transport_electron_phonon_coupling": 0.45, "phonon_energy_below_which_half_of_the_transport_coupling_lies_meV": 16, "phonon_energy_below_which_half_of_the_resistivity_at_77K_lies_meV": 16}, "structure": {"cell": {"a": 4.401, "c": 17.59}, "sites": [["Zr", "1a", 0, 0, 0], ["Zr", "1b", 0, 0, 0.5], ["Zr", "2g", 0, 0, 0.2525], ["Zr", "4i", 0, 0.5, 0.1296], ["Zr", "4i", 0, 0.5, 0.3762], ["In", "1c", 0.5, 0.5, 0], ["Al", "1d", 0.5, 0.5, 0.5], ["Al", "2h", 0.5, 0.5, 0.2521]], "relaxed_in": "r²SCAN", "starting_structure": "a calculated one from the Alexandria database"}, "ground_state": {"method": "r²SCAN", "program": "dft", "energy_above_hull_meV_per_atom": 1, "magnetic_order": "none"}, "notes_on_the_results": {"notes": ["In μΩ cm, the resistivity is 1207 times the transport coupling, λ_tr, over the square of the plasma energy in eV, times 0.96 for how fully 300 K excites the phonons, and times 1.00 for the rest: the current favours the states that scatter least, and the bands change within kT of the Fermi level. The rise with temperature and the value at 77 K are by Ziman's formula, which at 77 K lay 10 to 80% above the full Boltzmann equation in our tests.", "The wire is a square one along a, the best of three directions at right angles, whose walls scatter every electron diffusely. Wires in other directions may differ: in our two tests on cubic metals, they gave up to 7% more in NiAl, and about twice as much in ReO₃.", "The mean free path isn't scaled to the converged plasma energy, and its convergence with the mesh for the Fermi surface wasn't checked. With an eighth of the points on the mesh for the Fermi surface, the resistivity comes out within 1%, and the wire's differs by under 1%. The full mesh's density of states is within 3% of the converged one. The phonons' own mesh wasn't refined. The phonons were calculated directly at none of the wavevectors that would double the primitive cell, so an instability there could be missed."]}, "run_times": {"this_property": ["r²SCAN single point, 2 runs (16 atoms): 12 s (32 k-points) and 34 s (256 k-points) on 4 vCPUs (Intel Xeon).", "r²SCAN relaxation (16 atoms, 144 k-points, 3 steps): 15 s on 16 vCPUs (Intel Xeon).", "r²SCAN DFPT electron–phonon coupling with its ground state, Boltzmann resistivity and Eliashberg equations (16 atoms, 243 k-points, 9-point q-mesh, 1,944-point fine k- and q-mesh): 45 min on 60 vCPUs (Intel Xeon).", "Together these used 45 vCPU-hours."]}}